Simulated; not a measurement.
{"step": "Ru(PhEt)(chd)* → Ru(chd)* + PhEt*", "abbreviations": {"PhEt": "ethylbenzene, C8H10", "chd": "1,3-cyclohexadiene, C6H8"}, "face": "Ru(0001)", "about": "Part of a network of reactions for the thermal atomic layer deposition of Ru on itself. The slab was cut from the crystal at rev-vdW-DF2's lattice (a = 2.711, c = 4.276 Å), and is 6.4 Å thick, with its lowest 50% of atoms held. In rev-vdW-DF2's tests of this slab with Cl, CO and an adatom, a finer k-mesh than the energies' moved an energy of adsorption by up to 0.01 eV (0.5%), a wider cell (where the site was the same) by 0.01 eV (0.6%), and more held layers by 0.07 eV (3.3%), where the percentages are of those energies' mean size.", "method": "Plane-wave PAW DFT in our DFT code. rev-vdW-DF2 made the structures and vibrations, from starts that learned potentials proposed, and r²SCAN+rVV10, optB88-vdW and RPBE are single points on those structures. optB88-vdW is close kin to rev-vdW-DF2, so their agreement shows little, and RPBE has no dispersion, so it binds large fragments too weakly. A star marks what is adsorbed. Each fragment is alone in its cell on a clean face, where a film that grows is crowded and rough. Energies are electronic, with no zero-point energy unless they say so. The slab is Ru100, with its lowest 50 atoms held, in a cell of 1.59 nm² by 27.5 Å, with a dipole correction. Its k-mesh is 2×2 shifted for structures and 3×3 shifted for energies, which are extrapolated from a Gaussian smearing of 0.2 eV. Each energy had a search for lower electronic states. rev-vdW-DF2's also tested for a magnet, and the other methods have spin only where it found one. Wavenumbers are with the slab held still, so by the reduced mass the stretch of a bond to one of its atoms is too low, by up to about half where that atom is much the lighter. Reactants and products are each at their lowest found, and apart, from runs that aren't among those timed here. For a metal complex that any cycle doses, a whole silane, H2, O2, O3 and N2O, that is only among the forms in which it lands from the gas. Free molecules and solids were relaxed in rev-vdW-DF2 too, in cells and meshes of their own, and each method has one cutoff for them and the slab. Atoms count as bonded within 1.22 times the sum of their covalent radii plus 0.1 Å, and hollows of different stacking aren't told apart.", "search": "The learned potential PET-MAD began 64 scans, and refined the lowest. Another learned potential climbed from 32 copies of the lowest tops. DFT tried 4 of the lowest paths, and a lower one may exist. Moves between sites and conformers are taken to be faster than the step. One calculator jumped between all these structures, which is the likely cause of any warning on its trajectory's energy.", "known_errors": ["Against 15 barriers of small molecules on Ru, Rh, Ir and NiAl, derived from measurements (three are those of functionals that match molecular beams, one of them RPBE), the mean absolute error was 0.41 eV (46% of the mean size) in rev-vdW-DF2, 0.50 (55%) in r²SCAN+rVV10, 0.35 (39%) in optB88-vdW and 0.16 (18%) in RPBE. On average rev-vdW-DF2 put the 7 from the gas 0.56 eV (77%) too low, the 5 splittings on the surface 0.29 eV (31%) too low and the 3 recombinations 0.28 eV (22%) too high. In rev-vdW-DF2, 29 differences between them of over 0.2 eV (0.87 on average) were 58% off, and 86% had the right sign. So rev-vdW-DF2 missed our pass mark (0.2 eV and 25%, with differences under 50% off and 85% right in sign). RPBE met it. Trends between faces are barely tested. No measured case had a halogen, a precursor or a large ligand, or was on Mo or a silicide.", "In all 26 whole reactions that were checked against tabulated enthalpies (of metal halides, carbonyls and RuO₄), all four methods put the way from the gaseous precursor to the film too far uphill, by a mean 1.6 to 1.9 eV a molecule (47% to 57% of the mean size). Their spread doesn't show this error, and how it's shared among the steps is unknown.", "A random 162 steps were searched again on PET-MAD alone, about three times as hard and from another seed. In rev-vdW-DF2 its top was over 0.1 eV lower (about 14% of a typical barrier) in 24, and that much higher in 11. Only 10 of the lower ones were converged saddles that lead to the products, and those were at most 0.5 eV lower.", "As a test of the program alone, VASP made r²SCAN+rVV10 single points on the same structures for 1099 steps of smaller fragments without spin. Its barriers differed from our DFT code's by a mean 0.004 eV (0.6% of their mean size), and by at most 0.03."], "outcome": "On the lowest proposed path DFT couldn't converge this step's saddle, so the barrier is only an estimate, which may be too high or too low. The top is no stationary point: DFT relaxed it with its reacting coordinates held where PET-MAD's path was highest, and with springs on any other bond within the adsorbate that was about to part. Its distances from the slab were held too, as a first relaxation slid away from that point or was otherwise unsound. ", "reaction_energy_eV": {"rev-vdW-DF2": -2.46, "r²SCAN+rVV10": -2.62, "optB88-vdW": -2.44, "RPBE": -2.08, "range": "0.54 eV, 22% of their mean size (0.18 eV without RPBE)", "signs": "agree"}, "in_rev-vdW-DF2": {"apart": {"Ru(PhEt)(chd)*": "C to 1 Ru (×4)", "Ru(chd)*": "Ru to 3 Ru", "PhEt*": "C to 1 Ru (×5)"}, "at_the_top": {"bonds_to_the_slab_Å": {"C10–Ru(s)": [2.32], "C14–Ru(s)": [2.25], "C16–Ru(s)": [2.27], "C18–Ru(s)": [2.29]}, "own_bonds_Å": {"C2–C6": 1.52, "C6–C9": 1.51, "C9–C10": 1.42, "C10–C12": 1.43, "Ru1–C14": 2.24, "C12–C14": 1.44, "Ru1–C16": 2.25, "C14–C16": 1.47, "Ru1–H17": 2.01, "C9–C18": 1.44, "C16–C18": 1.44, "Ru1–C20": 2.1, "Ru1–C22": 2.12, "C20–C22": 1.44, "Ru1–C24": 2.08, "C22–C24": 1.45, "C24–C26": 1.51, "C26–C29": 1.53, "Ru1–C32": 2.08, "C20–C32": 1.46, "C29–C32": 1.51}, "bader_charge_e": -0.24, "bader_charges_e": {"Ru1": 0.47, "C2": 0.02, "C6": 0.03, "C9": -0.04, "C10": -0.1, "C12": -0.1, "C14": -0.26, "C16": -0.23, "C18": -0.1, "C20": -0.12, "C22": -0.12, "C24": -0.08, "C26": 0.04, "C29": 0.03, "C32": -0.08}, "work_function_eV": {"clean": 5.29, "with_it": 4.14}, "d_band_centre_of_the_bonded_atoms_when_clean_eV": -1.46, "largest_move_of_a_slab_atom_Å": 0.12, "wavenumbers_cm-1": "76i 21i 32 38 54 62 68 80 99 120 133 152 185 212 227 237 268 309 355 385 408 417 437 446 500 507 526 560 576 591 610 711 721 747 778 786 798 804 811 833 837 843 864 873 917 942 965 971 975 980 992 1027 1035 1037 1064 1067 1099 1102 1118 1139 1178 1216 1219 1239 1269 1279 1289 1318 1330 1347 1349 1351 1358 1368 1380 1381 1390 1400 1409 1431 1453 2536 2665 2691 2707 2821 2824 2901 2906 2916 2966 2983 3003 3007 3011 3061 3070 3084 3093"}}, "notes": ["Ru(PhEt)(chd)* is taken as it lands from the gas, with no full bond from its Ru to the slab. A form with one may be much lower, and may be the one in which it lands on another face.", "Whatever has over nine atoms other than H is in a wider cell than the rest. Each energy is taken against its own cell's clean slab.", "In RPBE the reactant lies above the free molecule at this structure, so that method's rates here mean little."], "run_times": ["a search for a fragment's poses with the learned potential PET-MAD (133 atoms): 677 s on 16 vCPUs (AMD EPYC).", "a search for a step's saddles with the learned potential PET-MAD (133 atoms): 4,969 s on 16 vCPUs (AMD EPYC).", "rev-vdW-DF2 search for a saddle and its ends in our DFT code, with the learned potential PET-MAD choosing the steps, 2 runs (133 atoms): 2,075 to 10,713 s each on 16 vCPUs (AMD EPYC).", "rev-vdW-DF2 relaxation of a slab in our DFT code (100 atoms): 82 s on 16 vCPUs (AMD EPYC).", "rev-vdW-DF2 single point on a slab in our DFT code, with a search for lower electronic states, 3 runs (100 to 133 atoms): 43 to 1,685 s each on 16 vCPUs (AMD EPYC).", "r²SCAN+rVV10 single point on a slab in our DFT code, with a search for lower electronic states, 2 runs (100 to 133 atoms): 330 to 546 s each on 16 vCPUs (AMD EPYC).", "optB88-vdW single point on a slab in our DFT code, with a search for lower electronic states, 2 runs (100 to 133 atoms): 94 to 237 s each on 16 vCPUs (AMD EPYC).", "RPBE single point on a slab in our DFT code, with a search for lower electronic states, 2 runs (100 to 133 atoms): 73 to 162 s each on 16 vCPUs (AMD EPYC).", "searches for saddles and their ends with a learned potential, and not DFT (133 atoms): 34 s on one shared H100.", "rev-vdW-DF2 relaxation of a held top in our DFT code, with the learned potential PET-MAD choosing the steps (133 atoms): 269 s on 16 vCPUs (AMD EPYC).", "rev-vdW-DF2 force constants of an adsorbate by finite differences in our DFT code, 6 runs (133 atoms): 1,472 to 2,205 s each on 16 vCPUs (AMD EPYC)."]}